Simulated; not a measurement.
{"formula": "Ti5FeRh6", "space_group": "Immm", "property": "plasma frequency and Fermi velocity", "method": {"name": "r²SCAN", "program": "The DFT code and BoltzTraP2 26.3.1", "known_error": "In our tests on 28 metals, its plasma frequencies missed the measured ones by 13% in the median and were mostly too high, most of all in the magnets Fe and FeSn, at 1.7 and 2.6 times the measured."}, "notes": ["BoltzTraP2 interpolated the bands from 560 irreducible k-points. The sums over the Fermi surface are at 300 K, without spin–orbit coupling. The plasma frequency is Drude's, unscreened. All electrons are taken to have one mean free path λ, which isn't calculated. Correlations that make electrons heavier are left out.", "These are the figures of the magnetic order that is given, and can change much with that order.", "The remaining notes are on the crystal's structure and ground state.", "r²SCAN puts the magnetic metals Cr, Fe and Co too low in energy beside many of their compounds, so one that has been made can seem unstable, most of all where that element is among its competing phases.", "r²SCAN can give a metal moments that are too large, or that the real one lacks, and can choose the wrong order."], "caution": "The crystal's structure or ground state is in some doubt; see the notes after the results.", "values": {"plasma_frequency_eV": 3.23, "rms_fermi_velocity_1e5_m_per_s": 3.12, "resistivity_times_mean_free_path_1e-16_ohm_m2": 16.7, "lowest_plasma_frequency_eV": 2.65, "highest_plasma_frequency_eV": 3.9, "resistivity_times_mean_free_path_along_best_axis_1e-16_ohm_m2": 11.0, "resistivity_times_mean_free_path_along_worst_axis_1e-16_ohm_m2": 28.4, "spin_polarisation_of_current_percent": 16}, "structure": {"cell": {"a": 4.152, "b": 6.819, "c": 12.241}, "sites": [["Ti", "2a", 0, 0, 0], ["Ti", "4i", 0, 0, 0.3605], ["Ti", "4j", 0.5, 0, 0.1833], ["Fe", "2d", 0.5, 0, 0.5], ["Rh", "4h", 0, 0.2824, 0.5], ["Rh", "8l", 0, 0.2309, 0.1675]], "relaxed_in": "r²SCAN", "starting_structure": "a guess, made by putting other elements into another crystal's structure, and relaxing or resizing it with learned potentials"}, "ground_state": {"method": "r²SCAN", "program": "dft", "energy_above_hull_meV_per_atom": 12, "magnetic_order": "ferromagnetic", "kind_of_order_is_decided_in_this_method": false}, "notes_on_the_results": {"notes": ["The plasma frequency is 3.90 eV along b, 2.99 along a and 2.65 along c, with a root mean square of 3.23.", "The resistivity times λ is 11.0 × 10⁻¹⁶ Ω m² along b, 18.5 along a and 28.4 along c, with a harmonic mean of 16.7.", "The mean plasma frequency is 2.45 eV for the majority spin and 2.09 eV for the minority spin, which add in squares. In these sums the two spins have 0.25 and 0.34 states per eV and atom, with root-mean-square velocities of 3.62 and 2.69 × 10⁵ m/s. With one relaxation time, the current's spin polarisation is 16%, in favour of the majority spin.", "The remaining notes are on the crystal's structure and ground state.", "The magnetic order is undecided, since the lowest states are too close to rank with confidence."]}, "run_times": {"this_property": ["r²SCAN single point with band energies, 6 runs (12 atoms, 480 k-points, spin-polarised): from 23 s (bands at 93 k-points) to 56 s (bands at 280 k-points) on 16 vCPUs, summing to 4.1 min.", "BoltzTraP2, band interpolation and Boltzmann transport, 3 runs (12 atoms, 15 bands): from 5 s (93 irreducible k-points) to 7 s (560 irreducible k-points) on 4 vCPUs (AMD EPYC), summing to 18 s.", "Together these used 66 vCPU-minutes."]}}